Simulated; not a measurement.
{"formula": "TaRhIrZn", "space_group": "I-4m2", "property": "relaxed structure and formation energy", "method": {"name": "r²SCAN", "program": "dft", "known_error": "On alloys and other crystals with few anions or none in our tests, it missed measured formation enthalpies by 0.05 eV per atom and volumes by 1.5% on average. Its competing phases and elements may have used any of our builds. Put on one zero, their energies agreed within 0.13 meV per atom in nine of ten, but about one magnetic run in fifty ended in another state."}, "notes": ["A learned potential took the relaxation's first steps, and DFT finished it. No distortion of lower symmetry was looked for, except any that an order of spins or orbitals brings, so the crystal may be unstable against one.", "The values with spin–orbit coupling rest on a further run, with no atom moved. All the others leave it out.", "The hull is built from a list of measured and predicted phases of these elements, in the same method. Most of those were relaxed by a learned potential and then loosely by DFT, which in a few left the potential's cell as it was.", "In our tests the cohesive energies of 22 transition metals missed by 0.4 eV per atom on average, and a compound carries its elements' errors in proportion.", "The states at the Fermi level are averaged over about 0.1 eV.", "The formation energy is relative to bcc Ta, fcc Rh, fcc Ir and hcp Zn.", "Our list of phases has no other structure of this formula, so none was compared."], "values": {"formation_energy_eV_per_atom": -0.659, "energy_above_hull_meV_per_atom": 0, "cohesive_energy_eV_per_atom": 6.16, "band_gap_eV": 0.0, "states_at_fermi_level_per_eV_per_atom": 0.27, "unenhanced_sommerfeld_coefficient_mJ_per_K2_per_mol_of_atoms": 0.64, "density_g_per_cm3": 15.32, "volume_Å3_per_atom": 14.67, "magnetic_order": "none", "formation_energy_with_spin_orbit_eV_per_atom": -0.658, "band_gap_with_spin_orbit_eV": 0.0, "states_at_fermi_level_with_spin_orbit_per_eV_per_atom": 0.27, "dimensions_of_bonding": 3, "is_polar": false, "nearest_neighbours_Å": {"Rh–Zn": 2.69, "Ta–Ir": 2.69, "Ta–Rh": 2.69}, "neighbours": {"Ta": "4 Rh at 2.69 Å, 4 Ir at 2.69 Å and 4 Zn at 2.90 Å [cuboctahedron]", "Rh": "4 Ta at 2.69 Å, 4 Zn at 2.69 Å and 4 Ir at 2.90 Å [cuboctahedron]", "Ir": "4 Ta at 2.69 Å, 4 Zn at 2.69 Å and 4 Rh at 2.90 Å [cuboctahedron]", "Zn": "4 Rh at 2.69 Å, 4 Ir at 2.69 Å and 4 Ta at 2.90 Å [cuboctahedron]"}, "lowest_mixture_of_other_formulas": [{"formula": "TaIr2Zn", "space_group": "I4/mmm", "share_of_atoms": 0.5, "formation_energy_eV_per_atom": -0.64, "structure_is_from": "Alexandria"}, {"formula": "TaRh2Zn", "space_group": "I4/mmm", "share_of_atoms": 0.5, "formation_energy_eV_per_atom": -0.652, "structure_is_from": "OQMD"}], "energy_above_that_mixture_meV_per_atom": -13}, "structure": {"cell": {"a": 4.102, "c": 6.973}, "sites": [["Ta", "2a", 0, 0, 0], ["Rh", "2c", 0, 0.5, 0.25], ["Ir", "2d", 0, 0.5, 0.75], ["Zn", "2b", 0, 0, 0.5]], "relaxed_in": "r²SCAN", "before_relaxation": {"source": "a calculated one from the Alexandria database", "space_group": "I-4m2", "cell": {"a": 4.122, "c": 7.086}, "sites": [["Ta", "2a", 0, 0, 0], ["Rh", "2c", 0, 0.5, 0.25], ["Ir", "2d", 0, 0.5, 0.75], ["Zn", "2b", 0, 0, 0.5]]}}, "notes_on_the_results": {"notes": ["No lower state came from starting with parallel spins."]}, "run_times": {"relaxation_and_ground_state": ["The learned potential PET-MAD, first guess at the structure, which DFT may not use (4 atoms): 15 s on 4 vCPUs (AMD EPYC).", "r²SCAN single point, 4 runs (4 atoms): from 7 s (144 k-points, spin-polarised) to 11 s (600 k-points, spin-polarised, light settings) on 4 vCPUs (AMD EPYC), summing to 34 s.", "r²SCAN relaxation (4 atoms, 9×9×9 k-mesh, 5 steps): 14 s on 4 vCPUs (AMD EPYC).", "r²SCAN relaxation (4 atoms, 3,888 k-points, 4 steps): 11 s on 16 vCPUs (AMD EPYC).", "r²SCAN single point with band energies (4 atoms, 800 k-points, bands at 301 k-points): 19 s on 4 vCPUs (AMD EPYC).", "r²SCAN single point with density of states (4 atoms, 14×14×14 k-mesh): 18 s on 4 vCPUs (AMD EPYC).", "r²SCAN+SOC single point with density of states (4 atoms, 14×14×14 k-mesh): 20 s on 16 vCPUs (AMD EPYC).", "Together these used 15 vCPU-minutes."]}}